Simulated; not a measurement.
{"formula": "MnInCrO4", "space_group": "Imma", "property": "lattice thermal conductivity", "of": {"temperature_K": 300}, "method": {"name": "the phonons' Boltzmann equation with three-phonon, four-phonon and isotope scattering but none by spins, and wave-like tunnelling between branches, on forces from r²SCAN+U", "program": "The DFT code, phono3py 4.13 and FourPhonon 1.3, with our own scripts for the force constants", "known_error": "In our test of r²SCAN near 300 K on 44 crystals that are bonded in three dimensions, it lay typically 13% above single crystals' measured values and 50% above polycrystals', and one in ten was off by a factor of 2. None of those was a metal or a magnet, or held hydrogen."}, "notes": ["The conductivity is a mean over directions, for the perfect lattice as it is at 0 K, whether or not that survives to this temperature.", "The force constants were fitted to the forces in 50 randomly displaced supercells, with Born charges found by perturbation theory with PBEsol+U, on the crystal as relaxed in that, with a U of 2.8 eV on Cr and 3.9 eV on Mn.", "The strongest bonds set the cubic forces' share, which says little of a loosely held atom.", "The carriers' medians are weighted by the heat that each mode carries, and that of the free path needn't be the product of the other two. These medians follow whichever modes still carry the heat, so more scattering can raise them.", "Branches are counted from the lowest at each wavevector.", "The phonons' mesh has 630 wavevectors, and a listed mode's share of the heat is that of all its equivalent wavevectors together. The modes nearest Γ also stand for the longer waves that the mesh misses, so their shares, and those of the lowest frequencies, depend on the mesh.", "Tunnelling between branches is in the conductivity, and is left out of the shares of the heat and of the medians.", "The grains' walls are taken to scatter every phonon. The values by axis within one grain include tunnelling.", "The crystal is taken as perfectly ordered, and any mixing of its elements on one kind of site, as in a solid solution, would usually lower the conductivity, and greatly if their masses differ widely.", "An element's sites are numbered in the order in which the structure lists them.", "The heat capacity and the diffusivity too are the vibrations' alone.", "Wavevectors q are in the reciprocal axes of the conventional cell.", "The remaining notes are on the crystal's structure and ground state.", "In our tests on oxides, the gap in r²SCAN with a U missed measured ones by 0.5 eV on average, and was about as often too wide as too narrow.", "r²SCAN+U can choose the wrong magnetic order, or give one to a crystal that really has none."], "values": {"conductivity_W_per_m_K": 22, "conductivity_by_axis_W_per_m_K": {"a": 23, "b": 22, "c": 21}, "isotopically_pure_conductivity_W_per_m_K": 22, "conductivity_in_100_nm_grains_W_per_m_K": 8.9, "conductivity_by_axis_within_one_100_nm_grain_W_per_m_K": {"a": 9.8, "b": 9.1, "c": 7.8}, "frequency_below_which_heat_is_carried_in_100_nm_grains_cm-1": {"50%": 88, "90%": 247}, "percent_of_heat_by_the_lowest_three_branches_in_100_nm_grains": 63, "lattice_thermal_diffusivity_mm2_per_s": 8.3, "isochoric_heat_capacity_MJ_per_m3_K": 2.68, "heat_carriers": {"median_free_path_nm": 180, "median_speed_km_per_s": 3.2, "median_lifetime_ps": 52, "percent_of_heat_capacity_that_carries_half_the_heat": 0.52}, "frequency_below_which_heat_is_carried_cm-1": {"50%": 60, "90%": 161}, "percent_of_heat_by_frequency_cm-1": {"0 to 25": 6, "25 to 50": 33, "50 to 75": 26, "75 to 100": 16, "100 to 125": 5, "125 to 150": 2, "150 to 175": 3, "175 to 200": 1, "200 to 225": 2, "225 to 250": 1, "over 250": 4}, "percent_of_heat_by_branch": {"1": 27, "2": 36, "3": 21, "4": 2, "5": 3, "6": 1, "7 to 42": 11}, "modes_that_carry_the_most_heat": [{"branch": 2, "at": "q = (1/9, 0, 0)", "equivalent_wavevectors": 2, "frequency_cm-1": 21, "speed_km_per_s": 3.5, "lifetime_ps": 580, "percent_of_heat": 3.7}, {"branch": 3, "at": "q = (1/9, 0, 0)", "equivalent_wavevectors": 2, "frequency_cm-1": 40, "speed_km_per_s": 6.3, "lifetime_ps": 150, "percent_of_heat": 3.1}, {"branch": 2, "at": "q = (0, 1/7, 0)", "equivalent_wavevectors": 2, "frequency_cm-1": 28, "speed_km_per_s": 3.6, "lifetime_ps": 310, "percent_of_heat": 3.0}, {"branch": 2, "at": "q = (1/9, 1/7, 1/5)", "equivalent_wavevectors": 8, "frequency_cm-1": 44, "speed_km_per_s": 3.5, "lifetime_ps": 110, "percent_of_heat": 2.8}, {"branch": 3, "at": "q = (0, 1/7, 0)", "equivalent_wavevectors": 2, "frequency_cm-1": 51, "speed_km_per_s": 6.7, "lifetime_ps": 83, "percent_of_heat": 2.6}, {"branch": 2, "at": "q = (0, 0, 1/5)", "equivalent_wavevectors": 2, "frequency_cm-1": 28, "speed_km_per_s": 3.5, "lifetime_ps": 300, "percent_of_heat": 2.6}, {"branch": 1, "at": "q = (0, 0, 1/5)", "equivalent_wavevectors": 2, "frequency_cm-1": 26, "speed_km_per_s": 3.4, "lifetime_ps": 310, "percent_of_heat": 2.6}, {"branch": 1, "at": "q = (1/9, 1/7, 0)", "equivalent_wavevectors": 4, "frequency_cm-1": 34, "speed_km_per_s": 3.4, "lifetime_ps": 190, "percent_of_heat": 2.6}], "heat_capacity_weighted_anharmonic_linewidth_percent_of_frequency": 0.98, "cubic_forces_at_classical_thermal_displacements_percent_of_harmonic": 16, "four_phonon_percent_of_heat_carrying_phonons_scattering": 4, "tunnelling_percent_of_conductivity": 1}, "structure": {"cell": {"a": 6.075, "b": 6.29, "c": 8.777}, "sites": [["Mn", "4e", 0, 0.25, 0.6263], ["In", "4a", 0, 0, 0], ["Cr", "4c", 0.25, 0.25, 0.25], ["O", "8h", 0, 0.0344, 0.247], ["O", "8i", 0.2393, 0.25, 0.021]], "relaxed_in": "r²SCAN+U (U = 1.7 eV on Mn and 1 eV on Cr)", "starting_structure": "a calculated one from the Alexandria database"}, "ground_state": {"method": "r²SCAN+U", "program": "dft", "energy_above_hull_meV_per_atom": 36, "magnetic_order": "antiferromagnetic"}, "notes_on_the_results": {"notes": ["The forces are those of the antiferromagnetic state that was calculated, at 0 K. Its spins then have less symmetry than the crystal, so the fit averages the force constants over their domains, and misses the harmonic forces by 1.1%. Heat that the spins carry is left out, and so is their scattering of phonons. That scattering would lower the lattice's part, above all where the spins are disordered. In our test at 300 K, MnF₂, MnO and MnTe, and NiO and Fe₂O₃ with a U, came out at 0.7 to 1.4 times their measured conductivities, but Cr₂O₃ at 3.4 times.", "The conductivity would be 4% higher without four-phonon scattering, and unchanged in the relaxation-time approximation.", "Our own correction for the longest sound waves, which phono3py's mesh samples poorly, gives 17% of the conductivity.", "By the fitted force constants, the lowest optical mode at Γ is 108 cm⁻¹, with 80% of its kinetic energy on In and 12% on Cr; and the lowest mode of the waves that double the cell, at q = (0, 1/2, 1/2), is 73 cm⁻¹, moving the atoms mostly along a, with 51% of its kinetic energy on In, 18% on O (10% on O2), 16% on Cr and 15% on Mn. A mode can be low because its atoms are heavy, so these shares needn't show which atom is held most loosely.", "A separate calculation of its harmonic spectrum, by frozen waves, found no imaginary mode at its own wavevectors."]}, "run_times": {"this_property": ["Drawing of randomly displaced supercells: 2 s on 4 vCPUs (AMD EPYC).", "r²SCAN+U single point, 54 runs (spin-polarised): from 14 s (84 atoms, 2 k-points) to 90 s (140 atoms, 6 k-points) on 16 vCPUs (AMD EPYC), summing to 37 min.", "PBEsol+U single point (28 atoms, 30 k-points, spin-polarised): 23 s on 4 vCPUs (AMD EPYC).", "PBEsol+U single point (28 atoms, 108 k-points, spin-polarised): 16 s on 16 vCPUs (AMD EPYC).", "PBEsol+U relaxation (28 atoms, 30 k-points, spin-polarised, 4 steps): 18 s on 16 vCPUs (AMD EPYC).", "PBEsol+U single point with band energies, 3 runs (28 atoms, 108 k-points, spin-polarised): from 16 s (bands at 11 k-points) to 36 s (bands at 78 k-points) on 16 vCPUs (AMD EPYC), summing to 73 s.", "PBEsol+U DFPT permittivity and Born charges with their ground state (28 atoms, 64 k-points, further k-points of its own for the field's response, spin-polarised): 1.9 min on 16 vCPUs (AMD EPYC).", "phono3py and FourPhonon, phonon Boltzmann transport with three-phonon scattering and randomly sampled four-phonon processes, after a fit of force constants to given forces (14 atoms, 630 three-phonon q-points): 6.5 min on 16 vCPUs (AMD EPYC).", "Together these used 12 vCPU-hours."]}}